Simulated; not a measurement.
{"formula": "Y3RhIr2Sn3", "space_group": "P-62m", "property": "plasma frequency and Fermi velocity", "method": {"name": "r²SCAN", "program": "The DFT code and BoltzTraP2 26.3.1", "known_error": "In our tests on 28 metals, its plasma frequencies missed the measured ones by 13% in the median and were mostly too high, most of all in the magnets Fe and FeSn, at 1.7 and 2.6 times the measured."}, "notes": ["BoltzTraP2 interpolated the bands from 594 irreducible k-points. The sums over the Fermi surface are at 300 K, without spin–orbit coupling. The plasma frequency is Drude's, unscreened. All electrons are taken to have one mean free path λ, which isn't calculated. Correlations that make electrons heavier are left out."], "values": {"plasma_frequency_eV": 3.52, "rms_fermi_velocity_1e5_m_per_s": 4.54, "resistivity_times_mean_free_path_1e-16_ohm_m2": 20.1, "lowest_plasma_frequency_eV": 2.79, "highest_plasma_frequency_eV": 4.64, "resistivity_times_mean_free_path_along_best_axis_1e-16_ohm_m2": 11.6, "resistivity_times_mean_free_path_along_worst_axis_1e-16_ohm_m2": 31.7}, "structure": {"cell": {"a": 7.536, "c": 3.838}, "sites": [["Y", "3f", 0.4073, 0, 0], ["Rh", "1a", 0, 0, 0], ["Ir", "2d", "1/3", "2/3", 0.5], ["Sn", "3g", 0.7392, 0, 0.5]], "relaxed_in": "r²SCAN", "starting_structure": "a calculated one from the Open Quantum Materials Database"}, "ground_state": {"method": "r²SCAN", "program": "dft", "energy_above_hull_meV_per_atom": 0, "magnetic_order": "none"}, "notes_on_the_results": {"notes": ["The plasma frequency is 2.79 eV in the ab plane and 4.64 along c, with a root mean square of 3.52. On their own k-mesh, these sums have 0.48 states per eV and atom at the Fermi level.", "The resistivity times λ is 31.7 × 10⁻¹⁶ Ω m² in the ab plane and 11.6 along c, with a harmonic mean of 20.1."]}, "run_times": {"this_property": ["r²SCAN single point with band energies, 2 runs (9 atoms, 270 k-points): 24 s (bands at 49 k-points) and 44 s (bands at 108 k-points) on 4 vCPUs (AMD EPYC).", "r²SCAN single point with band energies, 5 runs (9 atoms, 270 k-points): from 18 s (bands at 247 k-points) to 33 s (bands at 594 k-points) on 16 vCPUs (AMD EPYC), summing to 1.9 min.", "BoltzTraP2, band interpolation and Boltzmann transport, 4 runs (9 atoms, 6 bands): from 5 s (247 irreducible k-points) to 7 s (49 irreducible k-points) on 4 vCPUs (AMD EPYC), summing to 24 s.", "Together these used 37 vCPU-minutes."]}}